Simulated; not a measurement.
{"formula": "Tl2AgAl3F12", "space_group": "R-3m", "property": "band gap", "method": {"name": "HSE06, without phonons or spin–orbit coupling, but for the values that name the coupling", "program": "dft", "known_error": "In our tests on ten halides of Tl or Pb, HSE06 without spin–orbit coupling missed the measured gap by 0.3 eV on average, either way."}, "notes": ["The change that spin–orbit coupling makes to the gap is from HSE06 made self-consistent with it.", "In our tests on five halides of Tl or Pb, HSE06's gap with the coupling was 0.4 to 1.0 eV narrower than the measured one.", "Coordinates of k are in the reciprocal axes of the conventional cell."], "structure": {"cell": {"a": 7.014, "c": 17.598}, "sites": [["Tl", "6c", 0, 0, 0.3723], ["Ag", "3a", 0, 0, 0], ["Al", "9d", 0.5, 0, 0.5], ["F", "18h", 0.1239, 0.8761, 0.1594], ["F", "18h", 0.1537, 0.8463, 0.7331]], "relaxed_in": "r²SCAN", "starting_structure": "a calculated one from the Alexandria database"}, "values": {"band_gap_eV": 5.64, "gap_type": "indirect, but nearly direct", "valence_top_at": "zone-boundary point k = (0, 0, 1.5)", "conduction_bottom_at": "zone-boundary point k = (0.5, 0, 0.5)", "least_direct_gap_eV": 5.66, "least_direct_gap_at": "zone-boundary point k = (0.5, 0, 0.5)", "band_gap_with_spin_orbit_eV": 5.36, "least_direct_gap_with_spin_orbit_eV": 5.38}, "ground_state": {"method": "r²SCAN", "program": "dft", "energy_above_hull_meV_per_atom": 0, "band_gap_eV": 4.16, "band_gap_with_spin_orbit_eV": 3.88, "magnetic_order": "none"}, "run_times": {"this_property": ["HSE06 single point with band energies, 2 runs (18 atoms): 13 s (16 k-points, bands at 3 k-points) and 22 s (3×3×3 k-mesh, bands at 4 k-points) on 16 vCPUs.", "HSE06+SOC single point with band energies (18 atoms, 16 k-points, bands at 3 k-points): 83 s on 16 vCPUs (AMD EPYC).", "Together these used 31 vCPU-minutes."]}}